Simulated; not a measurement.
{"formula": "Rb2NaNpCl6", "space_group": "P2_1/c", "property": "Bader charges", "method": {"name": "r²SCAN+U (U = 1 eV on Np), with Bader's analysis of the density", "program": "our DFT code", "known_error": "In our tests on over 100 crystals, our DFT code's and VASP's mean charges of an element differed by 0.01 e in the median, and by about 0.3 e at most, in perchlorates, where our DFT code's match a calculation with all the electrons."}, "notes": ["A Bader charge is not an oxidation state: in a salt it's usually smaller, and in an alloy it also counts how the atoms share the space.", "Our own script averages the atoms' charges, and gives any maximum of the density on a bond between two like atoms of a non-metal or metalloid to those atoms.", "The values leave out spin–orbit coupling.", "The remaining notes are on the crystal's structure and ground state.", "The ground state's moments on neptunium are the spins alone, without the orbital moments that spin–orbit coupling brings. The real moments on neptunium, and their order, may be quite different, or they may vanish.", "With spin–orbit coupling a gap in r²SCAN+U is usually too narrow, so it needn't be nearer the real one than the gap without.", "r²SCAN+U can choose the wrong magnetic order, or give one to a crystal that really has none."], "caution": "The crystal's structure or ground state is in some doubt; see the notes after the results.", "structure": {"cell": {"a": 7.449, "b": 7.8, "c": 13.014, "beta": 124.53}, "sites": [["Rb", "4e", 0.2324, 0.0614, 0.751], ["Na", "2a", 0, 0, 0], ["Np", "2d", 0.5, 0, 0.5], ["Cl", "4e", 0.1594, 0.2014, 0.4555], ["Cl", "4e", 0.2633, 0.7063, 0.4601], ["Cl", "4e", 0.3329, 0.0232, 0.2508]], "relaxed_in": "r²SCAN+U (U = 1 eV on Np)", "starting_structure": "a calculated one from the Alexandria database"}, "values": {"mean_charges_e": {"Rb": 0.88, "Na": 0.89, "Np": 2.1, "Cl": -0.79}, "mean_basin_volumes_Å3": {"Rb": 29.2, "Na": 9.3, "Np": 20.9, "Cl": 36.6}}, "ground_state": {"method": "r²SCAN+U", "program": "our DFT code", "energy_above_hull_meV_per_atom": 22, "magnetic_order": "ferromagnetic", "kind_of_order_is_decided_in_this_method": false}, "notes_on_the_results": {"notes": ["The remaining notes are on the crystal's structure and ground state.", "The magnetic order is undecided, since the lowest states are too close to rank with confidence. The spins lie 7.4 Å or more apart and hardly couple, so they would be paramagnetic at all but the lowest temperatures."]}, "run_times": {"this_property": ["Our DFT code, r²SCAN+U single point with Bader charges (20 atoms, 72 k-points, spin-polarised): 72 s on 16 vCPUs (Intel Xeon)."]}}